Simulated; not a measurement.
{"formula": "Pr3Si2S8I", "space_group": "C2/c", "property": "infrared spectrum", "method": {"name": "r²SCAN, from the harmonic vibrations at Γ and the Born charges", "program": "our DFT code", "known_error": "In our tests of r²SCAN on 200 measured infrared and Raman lines of 41 crystals, half of the frequencies were within 1.6% and nine in ten within 7%, soft ones worst, but no intensity was compared with a measurement; none of those tests used our PAW files with 4f in the core."}, "notes": ["By symmetry, the optical modes are 20Ag + 22Bg, seen in Raman spectra alone; and 19Au + 20Bu, seen in infrared spectra alone.", "Only a few kinds of bond are examined in naming a mode's motion, so it may also stretch others.", "The lines are at their harmonic, transverse frequencies. Stability away from Γ wasn't calculated. Intensities are areas, averaged over directions and for a mole of the formula as it's written. A relative one has the largest as 100, and is null where symmetry forbids the line. Brackets give the direction of the field that is absorbed. Only the main shares of the kinetic energy are given.", "The values leave out spin–orbit coupling.", "The remaining notes are on the crystal's structure and ground state.", "Pr is calculated as trivalent, with its 4f electrons held in the core, so their moment and levels are left out. Its PAW file is pslibrary's, regenerated with an added f projector that was set by agreement with VASP.", "The gap in r²SCAN is usually too narrow, but the 4f levels that are left out, above all Pr's and Tb's, can really lie inside a wide gap, and make the real one narrower still.", "The ground state's values with spin–orbit coupling are our DFT code's without it, plus the changes that VASP finds in r²SCAN, since our DFT code can't add it with our PAW files that hold 4f electrons in the core."], "caution": "Some of these results are doubtful; see the notes after them.", "structure": {"cell": {"a": 16.066, "b": 7.902, "c": 10.925, "beta": 97.8}, "sites": [["Pr", "4e", 0, 0.0963, 0.25], ["Pr", "8f", 0.1981, 0.3778, 0.6818], ["Si", "8f", 0.16, 0.0367, 0.0298], ["S", "8f", 0.0688, 0.1524, 0.5441], ["S", "8f", 0.1455, 0.2435, 0.1471], ["S", "8f", 0.1498, 0.0991, 0.8404], ["S", "8f", 0.2189, 0.4309, 0.4149], ["I", "4e", 0, 0.5129, 0.25]], "relaxed_in": "r²SCAN", "starting_structure": "a measured one from the Crystallography Open Database"}, "values": {"infrared_active_lines": 39, "strongest_line_cm-1": 550, "its_intensity_km_per_mol": 795, "total_intensity_km_per_mol": 5834, "highest_polar_longitudinal_frequency_cm-1": 578, "lines": [{"frequency_cm-1": 40, "symmetry": "Bg", "relative_intensity": null, "raman_active": true, "kinetic_energy": "I 98%"}, {"frequency_cm-1": 43, "symmetry": "Bu (⊥ b)", "relative_intensity": 0, "raman_active": false, "kinetic_energy": "I 83%"}, {"frequency_cm-1": 55, "symmetry": "Ag", "relative_intensity": null, "raman_active": true, "kinetic_energy": "Pr 63%, I 20%, S 16%"}, {"frequency_cm-1": 57, "symmetry": "Bg", "relative_intensity": null, "raman_active": true, "kinetic_energy": "Pr 65%, S 17%, I 17%"}, {"frequency_cm-1": 63, "symmetry": "Bu (⊥ b)", "relative_intensity": 6, "raman_active": false, "kinetic_energy": "Pr 90%"}, {"frequency_cm-1": 67, "symmetry": "Bg", "relative_intensity": null, "raman_active": true, "kinetic_energy": "Pr 81%"}, {"frequency_cm-1": 74, "symmetry": "Au (∥ b)", "relative_intensity": 4, "raman_active": false, "kinetic_energy": "Pr 72%, S 22%"}, {"frequency_cm-1": 80, "symmetry": "Bg", "relative_intensity": null, "raman_active": true, "kinetic_energy": "I 64%, Pr 31%"}, {"frequency_cm-1": 81, "symmetry": "Au (∥ b)", "relative_intensity": 0, "raman_active": false, "kinetic_energy": "Pr 69%, I 16%"}, {"frequency_cm-1": 82, "symmetry": "Ag", "relative_intensity": null, "raman_active": true, "kinetic_energy": "Pr 68%, I 23%"}, {"frequency_cm-1": 83, "symmetry": "Bu (⊥ b)", "relative_intensity": 14, "raman_active": false, "kinetic_energy": "I 66%, Pr 28%"}, {"frequency_cm-1": 86, "symmetry": "Ag", "relative_intensity": null, "raman_active": true, "kinetic_energy": "Pr 83%"}, {"frequency_cm-1": 92, "symmetry": "Ag", "relative_intensity": null, "raman_active": true, "kinetic_energy": "Pr 82%"}, {"frequency_cm-1": 93, "symmetry": "Bg", "relative_intensity": null, "raman_active": true, "kinetic_energy": "Pr 76%"}, {"frequency_cm-1": 98, "symmetry": "Au (∥ b)", "relative_intensity": 4, "raman_active": false, "kinetic_energy": "I 55%, Pr 31%"}, {"frequency_cm-1": 100, "symmetry": "Ag", "relative_intensity": null, "raman_active": true, "kinetic_energy": "I 50%, Pr 44%"}, {"frequency_cm-1": 102, "symmetry": "Bu (⊥ b)", "relative_intensity": 0, "raman_active": false, "kinetic_energy": "Pr 71%"}, {"frequency_cm-1": 104, "symmetry": "Bg", "relative_intensity": null, "raman_active": true, "kinetic_energy": "Pr 86%"}, {"frequency_cm-1": 108, "symmetry": "Au (∥ b)", "relative_intensity": 3, "raman_active": false, "kinetic_energy": "Pr 82%"}, {"frequency_cm-1": 113, "symmetry": "Bu (⊥ b)", "relative_intensity": 6, "raman_active": false, "kinetic_energy": "Pr 48%, S 46%"}, {"frequency_cm-1": 117, "symmetry": "Ag", "relative_intensity": null, "raman_active": true, "kinetic_energy": "S 88%", "motion": "stretches Pr–S"}, {"frequency_cm-1": 121, "symmetry": "Bg", "relative_intensity": null, "raman_active": true, "kinetic_energy": "Pr 66%, S 29%"}, {"frequency_cm-1": 126, "symmetry": "Au (∥ b)", "relative_intensity": 0, "raman_active": false, "kinetic_energy": "S 52%, Pr 31%", "motion": "shifts SiS₄ groups"}, {"frequency_cm-1": 131, "symmetry": "Bu (⊥ b)", "relative_intensity": 13, "raman_active": false, "kinetic_energy": "S 79%"}, {"frequency_cm-1": 131, "symmetry": "Ag", "relative_intensity": null, "raman_active": true, "kinetic_energy": "S 79%", "motion": "stretches Pr–S"}, {"frequency_cm-1": 134, "symmetry": "Au (∥ b)", "relative_intensity": 29, "raman_active": false, "kinetic_energy": "S 67%, Pr 22%", "motion": "stretches Pr–S"}, {"frequency_cm-1": 135, "symmetry": "Bu (⊥ b)", "relative_intensity": 26, "raman_active": false, "kinetic_energy": "S 66%, Pr 27%", "motion": "stretches Pr–S"}, {"frequency_cm-1": 137, "symmetry": "Bg", "relative_intensity": null, "raman_active": true, "kinetic_energy": "S 73%, Si 17%", "motion": "shifts SiS₄ groups"}, {"frequency_cm-1": 139, "symmetry": "Bu (⊥ b)", "relative_intensity": 34, "raman_active": false, "kinetic_energy": "S 48%, Pr 37%", "motion": "stretches Pr–S"}, {"frequency_cm-1": 144, "symmetry": "Ag", "relative_intensity": null, "raman_active": true, "kinetic_energy": "S 68%, Si 19%"}, {"frequency_cm-1": 149, "symmetry": "Bg", "relative_intensity": null, "raman_active": true, "kinetic_energy": "S 70%, Pr 17%"}, {"frequency_cm-1": 152, "symmetry": "Bu (⊥ b)", "relative_intensity": 19, "raman_active": false, "kinetic_energy": "S 53%, Pr 38%", "motion": "stretches Pr–S"}, {"frequency_cm-1": 155, "symmetry": "Au (∥ b)", "relative_intensity": 15, "raman_active": false, "kinetic_energy": "S 74%, Pr 19%", "motion": "stretches Pr–S"}, {"frequency_cm-1": 155, "symmetry": "Ag", "relative_intensity": null, "raman_active": true, "kinetic_energy": "S 71%, Si 21%", "motion": "shifts SiS₄ groups"}, {"frequency_cm-1": 157, "symmetry": "Bg", "relative_intensity": null, "raman_active": true, "kinetic_energy": "S 58%, Pr 23%, Si 15%", "motion": "shifts SiS₄ groups"}, {"frequency_cm-1": 168, "symmetry": "Au (∥ b)", "relative_intensity": 5, "raman_active": false, "kinetic_energy": "S 89%", "motion": "turns SiS₄ groups"}, {"frequency_cm-1": 169, "symmetry": "Bu (⊥ b)", "relative_intensity": 13, "raman_active": false, "kinetic_energy": "S 80%, Pr 16%", "motion": "turns SiS₄ groups"}, {"frequency_cm-1": 171, "symmetry": "Bg", "relative_intensity": null, "raman_active": true, "kinetic_energy": "S 93%", "motion": "turns SiS₄ groups"}, {"frequency_cm-1": 175, "symmetry": "Au (∥ b)", "relative_intensity": 4, "raman_active": false, "kinetic_energy": "S 86%", "motion": "turns SiS₄ groups"}, {"frequency_cm-1": 184, "symmetry": "Ag", "relative_intensity": null, "raman_active": true, "kinetic_energy": "S 81%", "motion": "turns SiS₄ groups"}, {"frequency_cm-1": 185, "symmetry": "Bg", "relative_intensity": null, "raman_active": true, "kinetic_energy": "S 86%", "motion": "stretches Pr–S"}, {"frequency_cm-1": 197, "symmetry": "Au (∥ b)", "relative_intensity": 2, "raman_active": false, "kinetic_energy": "S 89%", "motion": "stretches Pr–S"}, {"frequency_cm-1": 203, "symmetry": "Bu (⊥ b)", "relative_intensity": 25, "raman_active": false, "kinetic_energy": "S 81%", "motion": "turns SiS₄ groups"}, {"frequency_cm-1": 203, "symmetry": "Bg", "relative_intensity": null, "raman_active": true, "kinetic_energy": "S 75%, Pr 15%", "motion": "stretches Pr–S"}, {"frequency_cm-1": 205, "symmetry": "Ag", "relative_intensity": null, "raman_active": true, "kinetic_energy": "S 89%", "motion": "stretches Pr–S"}, {"frequency_cm-1": 211, "symmetry": "Bg", "relative_intensity": null, "raman_active": true, "kinetic_energy": "S 80%", "motion": "bends SiS₄ groups"}, {"frequency_cm-1": 212, "symmetry": "Au (∥ b)", "relative_intensity": 0, "raman_active": false, "kinetic_energy": "S 82%, Si 16%"}, {"frequency_cm-1": 212, "symmetry": "Ag", "relative_intensity": null, "raman_active": true, "kinetic_energy": "S 92%", "motion": "bends SiS₄ groups"}, {"frequency_cm-1": 232, "symmetry": "Bu (⊥ b)", "relative_intensity": 1, "raman_active": false, "kinetic_energy": "S 94%", "motion": "bends SiS₄ groups"}, {"frequency_cm-1": 240, "symmetry": "Ag", "relative_intensity": null, "raman_active": true, "kinetic_energy": "S 89%", "motion": "bends SiS₄ groups"}, {"frequency_cm-1": 240, "symmetry": "Bu (⊥ b)", "relative_intensity": 17, "raman_active": false, "kinetic_energy": "S 92%", "motion": "bends SiS₄ groups"}, {"frequency_cm-1": 242, "symmetry": "Bg", "relative_intensity": null, "raman_active": true, "kinetic_energy": "S 92%", "motion": "bends SiS₄ groups"}, {"frequency_cm-1": 247, "symmetry": "Au (∥ b)", "relative_intensity": 15, "raman_active": false, "kinetic_energy": "S 85%", "motion": "bends SiS₄ groups"}, {"frequency_cm-1": 255, "symmetry": "Au (∥ b)", "relative_intensity": 12, "raman_active": false, "kinetic_energy": "S 88%", "motion": "bends SiS₄ groups"}, {"frequency_cm-1": 257, "symmetry": "Bu (⊥ b)", "relative_intensity": 9, "raman_active": false, "kinetic_energy": "S 87%", "motion": "bends SiS₄ groups"}, {"frequency_cm-1": 266, "symmetry": "Bu (⊥ b)", "relative_intensity": 32, "raman_active": false, "kinetic_energy": "S 89%", "motion": "bends SiS₄ groups"}, {"frequency_cm-1": 271, "symmetry": "Bg", "relative_intensity": null, "raman_active": true, "kinetic_energy": "S 92%", "motion": "bends SiS₄ groups"}, {"frequency_cm-1": 277, "symmetry": "Au (∥ b)", "relative_intensity": 0, "raman_active": false, "kinetic_energy": "S 98%", "motion": "bends SiS₄ groups"}, {"frequency_cm-1": 278, "symmetry": "Ag", "relative_intensity": null, "raman_active": true, "kinetic_energy": "S 94%", "motion": "bends SiS₄ groups"}, {"frequency_cm-1": 284, "symmetry": "Bg", "relative_intensity": null, "raman_active": true, "kinetic_energy": "S 96%", "motion": "bends SiS₄ groups"}, {"frequency_cm-1": 284, "symmetry": "Au (∥ b)", "relative_intensity": 3, "raman_active": false, "kinetic_energy": "S 93%", "motion": "bends SiS₄ groups"}, {"frequency_cm-1": 285, "symmetry": "Bu (⊥ b)", "relative_intensity": 41, "raman_active": false, "kinetic_energy": "S 80%, Si 19%", "motion": "bends SiS₄ groups"}, {"frequency_cm-1": 289, "symmetry": "Ag", "relative_intensity": null, "raman_active": true, "kinetic_energy": "S 83%, Si 15%", "motion": "bends SiS₄ groups"}, {"frequency_cm-1": 299, "symmetry": "Ag", "relative_intensity": null, "raman_active": true, "kinetic_energy": "S 97%", "motion": "bends SiS₄ groups"}, {"frequency_cm-1": 302, "symmetry": "Bg", "relative_intensity": null, "raman_active": true, "kinetic_energy": "S 92%", "motion": "bends SiS₄ groups"}, {"frequency_cm-1": 406, "symmetry": "Bu (⊥ b)", "relative_intensity": 0, "raman_active": false, "kinetic_energy": "S 99%", "motion": "stretches Si–S symmetrically"}, {"frequency_cm-1": 408, "symmetry": "Bg", "relative_intensity": null, "raman_active": true, "kinetic_energy": "S 99%", "motion": "stretches Si–S symmetrically"}, {"frequency_cm-1": 408, "symmetry": "Ag", "relative_intensity": null, "raman_active": true, "kinetic_energy": "S 100%", "motion": "stretches Si–S symmetrically"}, {"frequency_cm-1": 413, "symmetry": "Au (∥ b)", "relative_intensity": 2, "raman_active": false, "kinetic_energy": "S 100%", "motion": "stretches Si–S symmetrically"}, {"frequency_cm-1": 517, "symmetry": "Ag", "relative_intensity": null, "raman_active": true, "kinetic_energy": "Si 62%, S 38%", "motion": "stretches Si–S antisymmetrically"}, {"frequency_cm-1": 518, "symmetry": "Au (∥ b)", "relative_intensity": 50, "raman_active": false, "kinetic_energy": "Si 62%, S 37%", "motion": "stretches Si–S antisymmetrically"}, {"frequency_cm-1": 526, "symmetry": "Bu (⊥ b)", "relative_intensity": 74, "raman_active": false, "kinetic_energy": "Si 60%, S 40%", "motion": "stretches Si–S antisymmetrically"}, {"frequency_cm-1": 531, "symmetry": "Bg", "relative_intensity": null, "raman_active": true, "kinetic_energy": "Si 61%, S 38%", "motion": "stretches Si–S antisymmetrically"}, {"frequency_cm-1": 532, "symmetry": "Bu (⊥ b)", "relative_intensity": 81, "raman_active": false, "kinetic_energy": "Si 61%, S 39%", "motion": "stretches Si–S antisymmetrically"}, {"frequency_cm-1": 533, "symmetry": "Ag", "relative_intensity": null, "raman_active": true, "kinetic_energy": "Si 61%, S 39%", "motion": "stretches Si–S antisymmetrically"}, {"frequency_cm-1": 539, "symmetry": "Au (∥ b)", "relative_intensity": 60, "raman_active": false, "kinetic_energy": "Si 61%, S 38%", "motion": "stretches Si–S antisymmetrically"}, {"frequency_cm-1": 542, "symmetry": "Bg", "relative_intensity": null, "raman_active": true, "kinetic_energy": "Si 62%, S 38%", "motion": "stretches Si–S antisymmetrically"}, {"frequency_cm-1": 547, "symmetry": "Bg", "relative_intensity": null, "raman_active": true, "kinetic_energy": "Si 64%, S 36%", "motion": "stretches Si–S antisymmetrically"}, {"frequency_cm-1": 548, "symmetry": "Ag", "relative_intensity": null, "raman_active": true, "kinetic_energy": "Si 62%, S 38%", "motion": "stretches Si–S antisymmetrically"}, {"frequency_cm-1": 550, "symmetry": "Bu (⊥ b)", "relative_intensity": 100, "raman_active": false, "kinetic_energy": "Si 63%, S 37%", "motion": "stretches Si–S antisymmetrically"}, {"frequency_cm-1": 571, "symmetry": "Au (∥ b)", "relative_intensity": 9, "raman_active": false, "kinetic_energy": "Si 64%, S 36%", "motion": "stretches Si–S antisymmetrically"}]}, "ground_state": {"method": "r²SCAN", "program": "our DFT code", "energy_above_hull_meV_per_atom": 0, "magnetic_order_without_4f_moments": "none"}, "notes_on_the_results": {"notes": ["The second strongest line, at 532 cm⁻¹, is 81% as strong as the strongest, so a small error could make them change places.", "The Born charges, as means over directions and each element's atoms, are 4.02 for Pr, 2.73 for Si, −2.01 for S and −1.42 for I. A line's dipole needn't follow from the mean Born charges, since their principal values run from 3.17 to 4.88 for Pr, from 2.19 to 3.52 for Si, from −2.88 to −1.37 for S and from −2.15 to −0.45 for I."]}, "run_times": {"this_property": ["Our DFT code, r²SCAN DFPT Γ-point phonons, permittivity and Born charges with their ground state (28 atoms, 18 k-points, 144-point k-mesh for the field's response in a reduced basis): 26 min on 16 vCPUs (AMD EPYC)."]}}